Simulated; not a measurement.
{"material": "amorphous Sn₃₉Zn₃₅Mg₂₆ oxide", "family": "amorphous oxide semiconductors", "design": {"base": "Zn", "second": "Mg", "second_percent": 26, "third": "Sn", "third_percent": 39, "fourth": null, "fourth_percent": 0}, "nominal_atomic_percent": {"Mg": 10.88, "O": 58.16, "Sn": 16.32, "Zn": 14.64}, "method": "The learned potential PET-MAD-S 1.6 cooled 6 melts of about 101 atoms (starting temperature 3300 to 4000 K) at 73 to 700 K/ps, with its pressure corrected to DFT's, to 45% of their starting temperature, and then to 300 K in a few ps. r²SCAN+rVV10 then relaxed each glass's atoms and volume at 0 K. Springs kept the hot anions from pairing. So fast a quench leaves more disorder than a real glass has, and the composition may really crystallise or unmix. VASP then calculated the cells in r²SCAN+rVV10 at one k-point, without spin. A cell counts as relaxed if no force is over 0.15 eV/Å. A learned potential proposes how the ions follow a strain or a field, and directions in which it slides are pinned. That can leave one cell's modulus a fifth too high. The moduli are Voigt's averages, an upper bound. Neighbours are counted within 1.32 times the cation's usual distance to its three nearest anions, and their means are over the cations. The mean bond length averages each kind of bond's median. The formation energy is from the elements' crystals and molecules, whose runs had their own cutoff and k-meshes, with no correction. The electrons' responses are plain r²SCAN's. ε∞ is from our DFT code, by perturbation theory on a 3×3×3 mesh, with the cells as VASP had relaxed them. The ions' part of κ is VASP's, with Born charges from a finite field at one k-point. The spectrum is VASP's, of independent electrons on a 3×3×3 mesh, with the empty bands raised by HSE06's shift. Tauc's line is fitted where α is 30,000 to 200,000 per cm, and no gap is given where it ends well below the cells' lowest transitions. The index is at 633 nm, from our DFT code's ε∞, with that spectrum's dispersion.", "check_against_measurements": {"summary": "Against measurements on dense films and bulk glasses of oxides and oxynitrides, this method's mean error, and its root-mean-square error in a change, were: density 1% low and 5% (45 cases); Young's modulus 18% low and 21% (29 cases); index 1% high and 3% (34 cases); dielectric constant κ 3% low and 37% (76 cases); Tauc gap 13% low and 23% (31 cases, and 1 with no value). Over amorphous materials of all sorts, they were 1% high and 2% for 50 bond lengths, and 1% high and 13% for 53 coordination numbers. No formation energy or thermal conductivity was compared. Those cases had ε∞ from VASP's finite field at one k-point, so the index and κ with our DFT code's ε∞ haven't been compared with measurements.", "properties": {"density": {"bar": "met", "least_change_taken_as_resolved": "12%"}, "Young's modulus": {"bar": "missed, with an error in a change of 21% (23% among films), against a bar of 11% and 64% for predicting no change", "least_change_taken_as_resolved": "26%"}, "refractive index": {"bar": "missed, with an error in a change of 4.1% among films, against a bar of 3.5% and 19% for predicting no change", "least_change_taken_as_resolved": "7%"}, "dielectric constant κ": {"bar": "missed, with an error in a change of 37% (45% among films), against a bar of 15% and 90% for predicting no change", "least_change_taken_as_resolved": "57%"}, "mean bond length": {"bar": "missed, with an error in a change of 2.7% among films, against a bar of 2% and 22% for predicting no change", "least_change_taken_as_resolved": "4%"}, "mean coordination number": {"bar": "missed, with an error in a change of 13% (15% among films), against a bar of 10% and 69% for predicting no change", "least_change_taken_as_resolved": "17%"}}}, "density_g_per_cm3": {"mean": 5.641, "standard_error": 0.067, "cells": 6}, "youngs_modulus_gpa": {"mean": 122.217, "standard_error": 7.502, "cells": 6}, "refractive_index": {"mean": 2.036, "standard_error": 0.014, "cells": 4}, "static_dielectric_constant": {"mean": 13.434, "standard_error": 0.224, "cells": 4}, "mean_coordination": {"mean": 5.094, "standard_error": 0.068, "cells": 6}, "mean_bond_length_angstrom": {"mean": 2.042, "standard_error": 0.007, "cells": 6}, "formation_energy_ev_per_atom": {"mean": -1.967, "standard_error": 0.008, "cells": 6}, "reuss_lower_bound_on_youngs_modulus_gpa": 105.137, "neighbours": {"Mg": {"O": {"number": 5.015, "median_distance_angstrom": 2.035}}, "O": {"Mg": {"number": 0.938, "median_distance_angstrom": 2.035}, "Sn": {"number": 1.603, "median_distance_angstrom": 2.068}, "Zn": {"number": 1.125, "median_distance_angstrom": 2.011}}, "Sn": {"O": {"number": 5.717, "median_distance_angstrom": 2.068}}, "Zn": {"O": {"number": 4.461, "median_distance_angstrom": 2.011}}}, "notes_on_the_results": {"remarks": ["1 of the 6 melts showed Bragg peaks at first, and ended amorphous only when cooled again, faster.", "HSE06's highest filled and lowest empty levels at Γ, which may be a defect's, lie 2.56, 2.66, 2.54, 2.35 eV apart in the cells. It puts the six levels on each side of the gap 1.18 eV further apart, on average, than r²SCAN does.", "No Tauc gap is given, since the fitted line ends below the cells' lowest transitions.", "The cells' own indices are 2.035, 1.997, 2.043, 2.067, and those cells' mean density is 5.670 g/cm³."]}, "run_times": ["r²SCAN response to a field in our DFT code, 4 runs (98 to 103 atoms): 26 to 42 s each on one H100."]}